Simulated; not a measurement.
{"formula": "ScRuSb", "space_group": "Pnma", "property": "orbital make-up of the electronic states", "method": {"name": "r²SCAN, with Löwdin's projections of the states", "program": "our DFT code", "known_error": "In our tests on 61 crystals, our DFT code and VASP agreed within 0.05 eV on a centre and 1 point on a share nine times in ten, but another choice of orbitals often changes a share by 10 to 60% of itself, and typically moves a centre by 0.1 eV, or by 0.3 for an early metal's d and 0.7 for a metal's p."}, "notes": ["Our DFT code projects the states on free atoms' orbitals, made orthogonal by Löwdin's method, and our own script averages over energy, so counts and shares are approximate.", "A shell's centre is the mean energy of the middle 80% of its filled states, over all its element's atoms, and its marks are the means around their 10% and 90% points. Its count includes its share of the bonds, so a formally empty shell has one too.", "Energies are from the Fermi level, and states are counted down to −12 eV, or −17 for Sc 3d, Sb 5s and Sb 5p. A shell may have gaps between its marks, so its centre is a mean and needn't be a level. Weight in a distant band can pull a mark far out, and the centre too.", "Densities of states are of both spins, and are converged to about 5%, except beside narrow peaks and in dips. Those at the Fermi level are averaged over about 0.1 eV, so beside a steep edge they take in its tail.", "The rest of the states lies in shells that aren't named, such as most elements' outer s, or in no orbital, as between the atoms. Most metals' empty p shells aren't projected on, so their neighbours' counts and shares take in part of that weight.", "The d shell of Sc is wide enough to take in part of the neighbours' states, so its weight in the filled states and at the Fermi level can be too high.", "These states are calculated without spin–orbit coupling, which would split Sb 5p."], "structure": {"cell": {"a": 6.837, "b": 4.475, "c": 7.509}, "sites": [["Sc", "4c", 0.0057, 0.25, 0.2104], ["Ru", "4c", 0.3491, 0.25, 0.9469], ["Sb", "4c", 0.2287, 0.25, 0.6113]], "relaxed_in": "r²SCAN", "starting_structure": "a calculated one from the Alexandria database"}, "values": {"filled_shells": {"Sc 3d": {"electrons_per_atom": 1.9, "centre_eV": -2.13, "lower_mark_eV": -6.0, "upper_mark_eV": -0.5}, "Ru 4d": {"electrons_per_atom": 7.6, "centre_eV": -2.36, "lower_mark_eV": -4.7, "upper_mark_eV": -1.0}, "Sb 5s": {"electrons_per_atom": 1.5, "centre_eV": -10.52, "lower_mark_eV": -11.2, "upper_mark_eV": -7.6}, "Sb 5p": {"electrons_per_atom": 3.5, "centre_eV": -4.07, "lower_mark_eV": -5.6, "upper_mark_eV": -1.4}}, "states_at_the_fermi_level_per_eV_per_atom": 0.21, "mean_states_per_eV_per_atom_in_ranges_from_the_fermi_level": {"−1.5 to 0 eV": 0.81, "−0.3 to 0 eV": 0.2, "0 to 0.3 eV": 0.28, "0 to 1.5 eV": 0.59}, "shares_at_the_fermi_level_percent": {"Ru 4d": 43, "Sc 3d": 35, "Sb 5p": 15, "Sb 5s": 1, "the rest": 6}, "states_at_the_fermi_level_per_eV_per_atom_of_its_element": {"Sc 3d": 0.22, "Ru 4d": 0.26, "Sb 5s": 0.005, "Sb 5p": 0.093}}, "ground_state": {"method": "r²SCAN", "program": "our DFT code", "energy_above_hull_meV_per_atom": 51, "magnetic_order": "none"}, "notes_on_the_results": {"notes": ["Within 1.5 eV of the Fermi level the density of states, per eV and atom and averaged over about 0.1 eV, is highest (1.61) at −1.45 eV. It stays above half of that from −2.18 to −0.63 eV, which reaches beyond those 1.5 eV. Within 1.5 eV of the Fermi level it is lowest (0.18) at −0.05 eV."]}, "run_times": {"this_property": ["Our DFT code, r²SCAN single point with density of states (12 atoms, 200 k-points, 1,350-point k-mesh for the density of states): 73 s on 16 vCPUs (Intel Xeon)."]}}